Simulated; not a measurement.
{"formula": "Mg8RhAu2", "space_group": "C2/m", "property": "plasma frequency and Fermi velocity", "method": {"name": "r²SCAN", "program": "The DFT code and BoltzTraP2 26.3.1", "known_error": "In our tests on 28 metals, its plasma frequencies missed the measured ones by 13% in the median and were mostly too high, most of all in the magnets Fe and FeSn, at 1.7 and 2.6 times the measured."}, "notes": ["BoltzTraP2 interpolated the bands from 6344 irreducible k-points. The sums over the Fermi surface are at 300 K, without spin–orbit coupling. The plasma frequency is Drude's, unscreened. All electrons are taken to have one mean free path λ, which isn't calculated. Correlations that make electrons heavier are left out."], "values": {"plasma_frequency_eV": 5.66, "rms_fermi_velocity_1e5_m_per_s": 8.04, "resistivity_times_mean_free_path_1e-16_ohm_m2": 13.1, "lowest_plasma_frequency_eV": 4.76, "highest_plasma_frequency_eV": 6.16, "resistivity_times_mean_free_path_along_best_axis_1e-16_ohm_m2": 11.2, "resistivity_times_mean_free_path_along_worst_axis_1e-16_ohm_m2": 17.6}, "structure": {"cell": {"a": 15.095, "b": 4.563, "c": 6.55, "beta": 112.22}, "sites": [["Mg", "4i", 0.1036, 0, 0.4326], ["Mg", "4i", 0.1624, 0, 0.9305], ["Mg", "4i", 0.317, 0, 0.7454], ["Mg", "4i", 0.4773, 0, 0.214], ["Rh", "2a", 0, 0, 0], ["Au", "4i", 0.3169, 0, 0.3224]], "relaxed_in": "r²SCAN", "starting_structure": "a calculated one from the Alexandria database"}, "ground_state": {"method": "r²SCAN", "program": "dft", "energy_above_hull_meV_per_atom": 36, "magnetic_order": "none"}, "notes_on_the_results": {"notes": ["The plasma frequency is 6.16 eV at 9° from c, 5.97 along b and 4.76 at 9° from the normal to the bc plane, with a root mean square of 5.66. On their own k-mesh, these sums have 0.36 states per eV and atom at the Fermi level.", "The resistivity times λ is 11.2 × 10⁻¹⁶ Ω m² at 8° from c, 12.0 along b and 17.6 at 8° from the normal to the bc plane, with a harmonic mean of 13.1."]}, "run_times": {"this_property": ["r²SCAN single point with band energies, 13 runs (11 atoms, 243 k-points): from 10 s (bands at 296 k-points) to 32 s (bands at 1,586 k-points) on 16 vCPUs (AMD EPYC), summing to 4.3 min.", "BoltzTraP2, band interpolation and Boltzmann transport, 4 runs (11 atoms, 6 bands): from 5 s (102 irreducible k-points) to 25 s (2,071 irreducible k-points) on 4 vCPUs (AMD EPYC), summing to 47 s.", "BoltzTraP2, band interpolation and Boltzmann transport (11 atoms, 6 bands, 6,344 irreducible k-points): 84 s on 32 vCPUs (AMD EPYC).", "Together these used 1.9 vCPU-hours."]}}